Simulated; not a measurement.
{"formula": "NaMn3(CO3)4", "space_group": "R32", "property": "plasma frequency and Fermi velocity", "method": {"name": "r²SCAN+U (U = 1.7 eV on Mn)", "program": "The DFT code and BoltzTraP2 26.3.1", "known_error": "In our tests on 28 metals, its plasma frequencies missed the measured ones by 13% in the median and were mostly too high, most of all in the magnets Fe and FeSn, at 1.7 and 2.6 times the measured."}, "notes": ["BoltzTraP2 interpolated the bands from 314 irreducible k-points. The sums over the Fermi surface are at 300 K, without spin–orbit coupling. The plasma frequency is Drude's, unscreened. All electrons are taken to have one mean free path λ, which isn't calculated. Correlations that make electrons heavier are left out.", "These figures depend on the U, and this method can leave a real Mott insulator metallic.", "These are the figures of the magnetic order that is given, and can change much with that order.", "The remaining notes are on the crystal's structure and ground state.", "r²SCAN+U can choose the wrong magnetic order, or give one to a crystal that really has none."], "caution": "The crystal's structure or ground state is in some doubt; see the notes after the results.", "values": {"plasma_frequency_eV": 0.96, "rms_fermi_velocity_1e5_m_per_s": 1.19, "resistivity_times_mean_free_path_1e-16_ohm_m2": 68.7, "lowest_plasma_frequency_eV": 0.84, "highest_plasma_frequency_eV": 1.02, "resistivity_times_mean_free_path_along_best_axis_1e-16_ohm_m2": 62.0, "resistivity_times_mean_free_path_along_worst_axis_1e-16_ohm_m2": 87.9, "spin_polarisation_of_current_percent": 100}, "structure": {"cell": {"a": 9.652, "c": 7.947}, "sites": [["Na", "3a", 0, 0, 0], ["Mn", "9d", 0.535, 0, 0], ["C", "3b", 0, 0, 0.5], ["C", "9e", 0.4624, 0, 0.5], ["O", "9e", 0.5973, 0, 0.5], ["O", "9e", 0.8672, 0, 0.5], ["O", "18f", 0.0006, 0.2007, 0.8103]], "relaxed_in": "r²SCAN+U (U = 1.7 eV on Mn)", "starting_structure": "a calculated one from the Alexandria database"}, "ground_state": {"method": "r²SCAN+U", "program": "dft", "energy_above_hull_meV_per_atom": 19, "magnetic_order": "ferromagnetic", "kind_of_order_is_decided_in_this_method": false}, "notes_on_the_results": {"notes": ["The plasma frequency is 1.02 eV in the ab plane and 0.84 along c, with a root mean square of 0.96.", "The resistivity times λ is 62.0 × 10⁻¹⁶ Ω m² in the ab plane and 87.9 along c, with a harmonic mean of 68.7.", "The mean plasma frequency is 0.96 eV for the majority spin and 0.00 eV for the minority spin, which add in squares. In these sums the two spins have 0.27 and 0.00 states per eV and atom. With one relaxation time, the current's spin polarisation is 100%, in favour of the majority spin.", "The remaining notes are on the crystal's structure and ground state.", "The magnetic order is undecided, since the lowest states are too close to rank with confidence.", "The ground state's Fermi level lies about 0.3 eV below a gap of about 3.3 eV, with 1 hole between them for every 20 atoms. A functional without exact exchange, or a high symmetry, can spread out a carrier that the real crystal traps.", "The crystal comes out as a metal with its U, which suits insulators: a U favours moments, and an order of charges or orbitals that would open a gap can be missed."]}, "run_times": {"this_property": ["r²SCAN+U single point with band energies, 5 runs (20 atoms, 8×8×8 k-mesh, spin-polarised): from 48 s (bands at 52 k-points) to 4.0 min (bands at 320 k-points) on 16 vCPUs, summing to 7.8 min.", "BoltzTraP2, band interpolation and Boltzmann transport, 3 runs (20 atoms, 5 bands): from 3 s (146 irreducible k-points) to 4 s (314 irreducible k-points) on 4 vCPUs (AMD EPYC), summing to 11 s.", "Together these used 2.1 vCPU-hours."]}}